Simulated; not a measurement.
{"formula": "MgZnTeSe", "space_group": "R3m", "property": "surface energy and band edges", "of": {"face": "(0 1 -1 8)", "terminations": ["ZnTeSe, with Mg at 0.15 Å beneath it as cut", "Mg, with ZnTeSe at 0.15 Å beneath it as cut"]}, "method": {"name": "r²SCAN+rVV10 on a slab", "program": "dft"}, "notes": ["The cut breaks 1.9 Mg–Se (2.58 Å), 1.9 Mg–Te (2.80 Å), 1.9 Zn–Se (2.46 Å) and 1.9 Zn–Te (2.63 Å) bonds per nm², for the two new faces together.", "The slab's two sides differ, so its energy and stress are their means, and any pair of numbers is in the order of the terminations.", "The slab is bare and stoichiometric. A learned potential (PET-OMat) chose its cut.", "The values leave out spin–orbit coupling.", "The remaining notes are on the crystal's structure and ground state.", "The gap in r²SCAN+rVV10 is typically 20 to 30% too narrow, by our tests.", "With spin–orbit coupling a gap in r²SCAN+rVV10 is usually too narrow, so it needn't be nearer the real one than the gap without."], "caution": "Some of these results are doubtful; see the notes after them.", "structure": {"cell": {"a": 4.263, "c": 20.817}, "sites": [["Mg", "3a", 0, 0, 0], ["Zn", "3a", 0, 0, 0.4881], ["Te", "3a", 0, 0, 0.8654], ["Se", "3a", 0, 0, 0.37]], "relaxed_in": "r²SCAN+rVV10", "starting_structure": "a calculated one, made by putting other elements into a structure from the Materials Project or the Crystallography Open Database and relaxing it with the learned potential PET-OMat", "slab": {"atoms": 40, "thickness_A": 21.3, "surface_cell": {"a": 4.26, "b": 12.04, "gamma": 90.0}}}, "values": {"mean_surface_energy_J_per_m2": null, "ionisation_energy_eV": null, "electron_affinity_eV": null}, "ground_state": {"method": "r²SCAN+rVV10", "program": "dft", "energy_above_hull_meV_per_atom": 38, "magnetic_order": "none"}, "notes_on_the_results": {"notes": ["As cut, the slab has an electric field inside, from a polar cut or from charge that passes between its sides, and it wasn't relaxed. Another termination of this face needn't have one. Such a field tilts a slab's levels, and makes its energy depend on its thickness. So its figures are unreliable, and none is given as a value."], "on_the_method": {"known_error": "None applies, since it gives no value."}}, "run_times": {"this_property": ["The learned potential PET-OMat, first guess at the structure, which DFT may not use (4 atoms): 7 s on 4 vCPUs (AMD EPYC).", "The learned potential PET-OMat, screening and relaxations of candidate slabs, 4 runs (at most 128 atoms): from 26 s (1 face) to 2.4 min (12 faces) on 16 vCPUs, summing to 4.3 min.", "r²SCAN+rVV10 single point, 7 runs: from 17 s (40 atoms, 10 k-points, cell with vacuum) to 2.1 min (48 atoms, 56 k-points, cell with vacuum) on 16 vCPUs (AMD EPYC), summing to 4.8 min.", "r²SCAN+rVV10 single point, 5 runs: from 15 s (4 atoms, 120 k-points) to 60 s (20 atoms, 15 k-points, cell with vacuum) on 4 vCPUs, summing to 2.5 min.", "r²SCAN+rVV10 single point, 3 runs: from 7 s (4 atoms, 108 k-points) to 41 s (28 atoms, 9 k-points, cell with vacuum) on 4 vCPUs, summing to 66 s.", "r²SCAN+rVV10 relaxation in a fixed cell (28 atoms, 9 k-points, cell with vacuum, 4 steps): 64 s on 4 vCPUs (Intel Xeon 6975P-C).", "r²SCAN+rVV10 relaxation in a fixed cell, 2 runs (cell with vacuum, 5 steps): 32 s (28 atoms, 8 k-points) and 38 s (40 atoms, 9 k-points) on 16 vCPUs (AMD EPYC).", "r²SCAN+rVV10 relaxation in a fixed cell (20 atoms, 8 k-points, cell with vacuum, 5 steps): 56 s on 4 vCPUs (Intel Xeon Platinum 8488C).", "r²SCAN+rVV10 single point with band energies, 2 runs (cell with vacuum): 48 s (28 atoms, 15 k-points, bands at 26 k-points) and 52 s (40 atoms, 9 k-points, bands at 20 k-points) on 16 vCPUs (AMD EPYC).", "r²SCAN+rVV10 single point with band energies, 2 runs (4 atoms, bands at 1 k-point): 6 s (64 k-points) and 7 s (108 k-points) on 4 vCPUs (AMD EPYC).", "HSE06 single point, 3 runs: from 8 s (4 atoms, 108 k-points) to 41 s (28 atoms, 4 k-points, cell with vacuum) on 16 vCPUs (AMD EPYC), summing to 87 s.", "Together these used 4.0 vCPU-hours.", "These runs were for 4 cuts of its faces together."]}}